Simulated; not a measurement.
{"formula": "BaCu2SiS4", "space_group": "I222", "property": "spin–orbit splittings at the band edges", "method": {"name": "r²SCAN with spin–orbit coupling", "program": "dft", "known_error": "In our tests on 11 semiconductors with no atom heavier than tellurium, r²SCAN's split-off energies were typically 5% under the measured ones (in Carrier and Wei, arXiv:cond-mat/0403409), while its gaps are usually too narrow, and its spin splittings have had only one test against measurement (Sakano et al., arXiv:1205.3005)."}, "notes": ["The bands, and so the gap, were made self-consistent with spin–orbit coupling, with no atom moved.", "Coordinates of k are in the reciprocal axes of the conventional cell.", "The remaining notes are on the crystal's structure and ground state.", "r²SCAN puts Cu's and Ag's filled d levels too high, so such a compound's gap is typically 0.6 to 1.1 eV too narrow, and can close."], "values": {"r²SCAN_gap_without_the_coupling_eV": 1.38, "r²SCAN_gap_with_the_coupling_eV": 1.37, "valence_top_at": "zone-boundary point k = (0, 0, 1)", "conduction_bottom_at": "zone-boundary point k = (0, 0, 1)", "valence_spin_splitting_meV": 0, "valence_spin_splitting_coefficient_α_eV_Å": 0.06, "conduction_spin_splitting_meV": 0, "conduction_spin_splitting_coefficient_α_eV_Å": "under 0.05"}, "structure": {"cell": {"a": 6.107, "b": 7.279, "c": 8.046}, "sites": [["Ba", "2a", 0, 0, 0], ["Cu", "4j", 0, 0.5, 0.1627], ["Si", "2c", 0, 0, 0.5], ["S", "8k", 0.2029, 0.1678, 0.6554]], "relaxed_in": "r²SCAN", "starting_structure": "a calculated one, made by putting other elements into a structure from the Materials Project or the Crystallography Open Database and relaxing it with the learned potential PET-OMat"}, "ground_state": {"method": "r²SCAN", "program": "dft", "energy_above_hull_meV_per_atom": 39, "magnetic_order": "none"}, "notes_on_the_results": {"notes": ["Without the coupling, neither edge is a threefold level that lies clear of the other bands, so no split-off energy is given.", "Spins at the valence edge: the band's two branches lie within 1 meV of each other. Near the zone-boundary point k = (0, 0, 1) they part by 2αk, with a linear coefficient α of 0.06 eV Å across [1 0 0] and next to nothing along it. The spins turn the opposite way to k as k goes round the point, in Dresselhaus's pattern. Their component along any one axis makes up at most 55% of their squared length, with each direction of k weighted by its splitting squared. Rashba's pattern makes up 0% of the spins' squared length, with the same weights.", "Spins at the conduction edge: the band's two branches lie within 1 meV of each other. Near the zone-boundary point k = (0, 0, 1) they have no splitting that is linear in k, or one with a coefficient under 0.05 eV Å. The fit gives about 0.022, which is too small to be resolved here."]}, "run_times": {"this_property": ["r²SCAN+SOC single point with band energies (8 atoms, 4×4×4 k-mesh, with a search for the band edges over many further k-points): 22 s on 16 vCPUs (AMD EPYC)."]}}